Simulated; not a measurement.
{"series": "Capture at the levels of B_C–Be_Si in 4H-SiC", "what_changes": "the charge", "about": "These values are gathered from the members' own records, and the series may have further members that aren't given here. A pair of members is compared in the methods that have both. The methods disagree on it if two put it in opposite orders, each by more than any stated margin, and it's otherwise too close to tell if one is within that margin. Signs are counted likewise. A percentage is null where the mean size is within the margin. Agreement between methods doesn't show that they're right.", "quantities": [{"quantity": "the level above the valence band, in eV", "methods_and_checks": ["DFT, in supercells of 120 to 224 sites, with the screened hybrid HSE06, r²SCAN with 1/ε∞ of exact exchange (DD-r²SCAN), the middle-range hybrid HISS and plain r²SCAN. Each has its own band edges and its own curves, along the line between the two charges' minima. A small v is a vacancy. HSE06's levels passed their lab check, missing 55 measured ones, mostly in Si, Ge and GaN, by 0.13 eV on average (10% of the gap), while HISS's and r²SCAN's failed it. HSE06's differences within a host missed by 0.14 eV, nearly their own mean size, its only three in oxides were about 0.4 eV too shallow, and no gate oxide or silicon nitride was checked."], "members": [{"member": "(0/-1)", "note": "It lies on the hexagonal site of Si and the quasi-cubic site of C. 0 is never the stable charge.", "HSE06": 0.34, "DD-r²SCAN": 0.47, "HISS": 0.4, "r²SCAN": 0.22}, {"member": "(-1/-2)", "note": "It lies on the hexagonal site of Si and the quasi-cubic site of C.", "HSE06": 2.07, "DD-r²SCAN": 2.11, "HISS": 2.4, "r²SCAN": 1.61}, {"member": "(-2/-3)", "note": "It lies on the hexagonal site of Si and the quasi-cubic site of C. Its own record has further notes. It's outside the gap in r²SCAN.", "HSE06": 3.0, "DD-r²SCAN": 3.21, "HISS": 3.44, "r²SCAN": 2.64}], "agreement": {"margin": 0.03, "all methods": {"on_each_member's_sign": {"agree": 3, "disagree": 0}, "on_each_pair's_order": {"agree": 3, "disagree": 0}}, "DD-r²SCAN against HSE06": {"on_each_member's_sign": {"agree": 3, "disagree": 0}, "on_each_pair's_order": {"agree": 3, "disagree": 0}, "mean_difference": 0.127, "mean_absolute_difference_as_percent_of_the_mean_size": 7.0, "mean_absolute_difference_in_changes_between_members_as_percent_of_their_mean_size": 6.4}, "HISS against HSE06": {"on_each_member's_sign": {"agree": 3, "disagree": 0}, "on_each_pair's_order": {"agree": 3, "disagree": 0}, "mean_difference": 0.277, "mean_absolute_difference_as_percent_of_the_mean_size": 15.3, "mean_absolute_difference_in_changes_between_members_as_percent_of_their_mean_size": 14.3}, "r²SCAN against HSE06": {"on_each_member's_sign": {"agree": 3, "disagree": 0}, "on_each_pair's_order": {"agree": 3, "disagree": 0}, "mean_difference": -0.313, "mean_absolute_difference_as_percent_of_the_mean_size": 17.4, "mean_absolute_difference_in_changes_between_members_as_percent_of_their_mean_size": 12.8}}}, {"quantity": "the mean of the two charges' relaxation energies, in eV", "methods_and_checks": ["DFT, in supercells of 120 to 224 sites, with the screened hybrid HSE06, r²SCAN with 1/ε∞ of exact exchange (DD-r²SCAN), the middle-range hybrid HISS and plain r²SCAN. Each has its own band edges and its own curves, along the line between the two charges' minima. A small v is a vacancy. These missed their lab check: 20 in HSE06, mostly in GaN, were too large by 0.17 eV on average (53% of their mean), as an offset and not a factor, though changes within a host were good to 28%."], "members": [{"member": "(0/-1)", "note": "It lies on the hexagonal site of Si and the quasi-cubic site of C. 0 is never the stable charge. r²SCAN's rests on an extended curve.", "HSE06": 0.22, "DD-r²SCAN": 0.22, "HISS": 0.32, "r²SCAN": 0.14}, {"member": "(-1/-2)", "note": "It lies on the hexagonal site of Si and the quasi-cubic site of C.", "HSE06": 0.6, "DD-r²SCAN": 0.62, "HISS": 0.69, "r²SCAN": 0.54}, {"member": "(-2/-3)", "note": "It lies on the hexagonal site of Si and the quasi-cubic site of C. Its own record has further notes.", "HSE06": 0.5, "DD-r²SCAN": 0.52, "HISS": 0.56, "r²SCAN": 0.48}], "agreement": {"margin": 0.03, "all methods": {"on_each_member's_sign": {"agree": 3, "disagree": 0}, "on_each_pair's_order": {"agree": 3, "disagree": 0}}, "DD-r²SCAN against HSE06": {"on_each_member's_sign": {"agree": 3, "disagree": 0}, "on_each_pair's_order": {"agree": 3, "disagree": 0}, "mean_difference": 0.0133, "mean_absolute_difference_as_percent_of_the_mean_size": 3.0, "mean_absolute_difference_in_changes_between_members_as_percent_of_their_mean_size": 5.3}, "HISS against HSE06": {"on_each_member's_sign": {"agree": 3, "disagree": 0}, "on_each_pair's_order": {"agree": 3, "disagree": 0}, "mean_difference": 0.0833, "mean_absolute_difference_as_percent_of_the_mean_size": 18.9, "mean_absolute_difference_in_changes_between_members_as_percent_of_their_mean_size": 10.5}, "r²SCAN against HSE06": {"on_each_member's_sign": {"agree": 3, "disagree": 0}, "on_each_pair's_order": {"agree": 3, "disagree": 0}, "mean_difference": -0.0533, "mean_absolute_difference_as_percent_of_the_mean_size": 12.1, "mean_absolute_difference_in_changes_between_members_as_percent_of_their_mean_size": 15.8}}}, {"quantity": "the classical barrier to capturing an electron, in eV, where the level is in the gap and the curves give one under 2.5", "methods_and_checks": ["DFT, in supercells of 120 to 224 sites, with the screened hybrid HSE06, r²SCAN with 1/ε∞ of exact exchange (DD-r²SCAN), the middle-range hybrid HISS and plain r²SCAN. Each has its own band edges and its own curves, along the line between the two charges' minima. A small v is a vacancy. These missed their lab check: half of 16 in HSE06 were 0.12 to 2.3 eV where the measured activation energy is under 0.09, so a high one doesn't show that the real capture is slow."], "members": [{"member": "(0/-1)", "note": "It lies on the hexagonal site of Si and the quasi-cubic site of C. 0 is never the stable charge. HSE06's is over 2.5."}, {"member": "(-1/-2)", "note": "It lies on the hexagonal site of Si and the quasi-cubic site of C.", "r²SCAN": 0.09}, {"member": "(-2/-3)", "note": "It lies on the hexagonal site of Si and the quasi-cubic site of C. Its own record has further notes.", "HSE06": 0.07, "DD-r²SCAN": 0.03, "HISS": 0.05}]}, {"quantity": "the classical barrier to capturing a hole, in eV, where the level is in the gap and the curves give one under 2.5", "methods_and_checks": ["DFT, in supercells of 120 to 224 sites, with the screened hybrid HSE06, r²SCAN with 1/ε∞ of exact exchange (DD-r²SCAN), the middle-range hybrid HISS and plain r²SCAN. Each has its own band edges and its own curves, along the line between the two charges' minima. A small v is a vacancy. These missed their lab check: half of 16 in HSE06 were 0.12 to 2.3 eV where the measured activation energy is under 0.09, so a high one doesn't show that the real capture is slow."], "members": [{"member": "(0/-1)", "note": "It lies on the hexagonal site of Si and the quasi-cubic site of C. 0 is never the stable charge. HSE06's, DD-r²SCAN's, HISS's and r²SCAN's rest on an extended curve.", "HSE06": 0.04, "HISS": 0.04, "r²SCAN": 0.01}, {"member": "(-1/-2)", "note": "It lies on the hexagonal site of Si and the quasi-cubic site of C. HSE06's, DD-r²SCAN's and r²SCAN's rest on an extended curve."}, {"member": "(-2/-3)", "note": "It lies on the hexagonal site of Si and the quasi-cubic site of C. Its own record has further notes. HSE06's is over 2.5."}]}]}